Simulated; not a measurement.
{"formula": "RbNbV2O8", "space_group": "Pnma", "property": "relaxed structure and formation energy", "method": {"name": "r²SCAN", "program": "dft", "known_error": "On oxides and halides in our tests, it missed measured formation enthalpies by 0.07 eV per atom and volumes by 1% on average. Its competing phases and elements may have used any of our builds. Put on one zero, their energies agreed within 0.13 meV per atom in nine of ten, but about one magnetic run in fifty ended in another state."}, "notes": ["The hull is built from a list of measured and predicted phases of these elements, in the same method. Most of those were relaxed by a learned potential and then loosely by DFT, which in a few left the potential's cell as it was.", "In our tests the cohesive energies of 22 transition metals missed by 0.4 eV per atom on average, and a compound carries its elements' errors in proportion.", "A label such as V1 counts that element's sites, in the structure's order.", "The formation energy is relative to bcc Rb, bcc Nb, bcc V and O₂ molecules.", "Our list of phases has no other structure of this formula, so none was compared.", "In a chromate or an alkali metal's vanadate, the gap in r²SCAN can be too wide, as four were by 15 to 23% in our tests."], "values": {"formation_energy_eV_per_atom": -2.663, "energy_above_hull_meV_per_atom": 0, "cohesive_energy_eV_per_atom": 5.93, "band_gap_eV": 2.98, "gap_is_direct": true, "least_direct_gap_eV": 2.98, "density_g_per_cm3": 3.58, "volume_Å3_per_atom": 15.78, "magnetic_order": "none", "dimensions_of_bonding": 3, "is_polar": false, "nearest_neighbours_Å": {"V–O": 1.61, "Nb–O": 1.97, "Rb–O": 2.91}, "neighbours": {"Rb": "10 O at 2.91 to 3.45 Å [2 more O at 3.89 Å]", "Nb": "6 O (4 at 1.97 and 2 at 1.98 Å) [NbO₆ octahedron]", "V1 and V2": "4 O at 1.61 to 1.76 Å [VO₄ tetrahedron]", "O1": "1 V at 1.73 Å and 1 Nb at 1.97 Å (V–O–Nb 172°)", "O2": "1 V at 1.76 Å, 1 Nb at 1.97 Å (V–O–Nb 140°) and 2 Rb at 3.45 Å", "O3": "1 V at 1.61 Å and 1 Rb at 2.93 Å", "O4": "1 V at 1.62 Å and 3 Rb (1 at 2.91 and 2 at 3.08 Å)", "O5 and O6": "1 V at 1.74 to 1.75 Å, 1 Nb at 1.97 to 1.98 Å (V–O–Nb 147 to 150°) and 1 Rb at 3.09 to 3.31 Å"}, "shortest_distances_of_other_pairs_Å": {"Nb–V": 3.5, "Rb–V": 3.74}, "lowest_mixture_of_other_formulas": [{"formula": "Rb3V5O14", "space_group": "P31m", "share_of_atoms": 0.55, "formation_energy_eV_per_atom": -2.55, "structure_is_from": "the Materials Project"}, {"formula": "NbVO5", "space_group": "Pnma", "share_of_atoms": 0.292, "formation_energy_eV_per_atom": -2.718, "structure_is_from": "the Materials Project"}, {"formula": "RbNb5O13", "space_group": "Pbcm", "share_of_atoms": 0.158, "formation_energy_eV_per_atom": -2.875, "structure_is_by_analogy": true}], "energy_above_that_mixture_meV_per_atom": -12}, "structure": {"cell": {"a": 14.878, "b": 5.598, "c": 9.094}, "sites": [["Rb", "4c", 0.1112, 0.25, 0.0565], ["Nb", "4c", 0.1605, 0.25, 0.5028], ["V", "4c", 0.3369, 0.25, 0.2476], ["V", "4c", 0.4388, 0.25, 0.8164], ["O", "4c", 0.0385, 0.25, 0.5858], ["O", "4c", 0.2828, 0.25, 0.4195], ["O", "4c", 0.4437, 0.25, 0.2733], ["O", "4c", 0.4577, 0.25, 0.6411], ["O", "8d", 0.1246, 0.0032, 0.3602], ["O", "8d", 0.1953, 0.0014, 0.6475]], "relaxed_in": "r²SCAN", "before_relaxation": {"source": "a calculated one from the Materials Project", "space_group": "Pnma", "cell": {"a": 15.233, "b": 5.693, "c": 9.214}, "sites": [["Rb", "4c", 0.1158, 0.25, 0.0519], ["Nb", "4c", 0.1599, 0.25, 0.5045], ["V", "4c", 0.3395, 0.25, 0.2543], ["V", "4c", 0.4384, 0.25, 0.8193], ["O", "4c", 0.0365, 0.25, 0.5807], ["O", "4c", 0.2819, 0.25, 0.4249], ["O", "4c", 0.4458, 0.25, 0.2849], ["O", "4c", 0.4584, 0.25, 0.6429], ["O", "8d", 0.1256, 0.0031, 0.3626], ["O", "8d", 0.1906, 0.0022, 0.6529]]}}, "notes_on_the_results": {"notes": ["DFT reaches this structure both by itself and after a learned potential has taken the relaxation's first steps. No distortion of lower symmetry was looked for, except any that an order of spins or orbitals brings, so the crystal may be unstable against one.", "Through its 6 O, Nb shares corners with 6 V. Through its 4 O, each V shares corners with 3 Nb. That count leaves out Rb.", "The relaxed crystal is itself among the listed phases, one from the Materials Project, and the Materials Project or the COD lists a sample in its space group.", "No moments survive from a start with parallel spins.", "The band gap is direct, at a point near k = (0, 0.26, 0.07). The valence bands are as high at a point near k = (0, 0.27, 0.25), to within 0.01 eV. Here k is in the reciprocal axes of the conventional cell."]}, "run_times": {"relaxation_and_ground_state": ["The learned potential PET-OMat, first guess at the structure, which DFT may not use (48 atoms): 22 s on 4 vCPUs (AMD EPYC).", "r²SCAN single point, 3 runs (48 atoms): from 10 s (12 k-points, spin-polarised) to 18 s (60 k-points) on 16 vCPUs (AMD EPYC), summing to 43 s.", "r²SCAN relaxation, 2 runs (48 atoms): 16 s (12 k-points, 8 steps) and 20 s (8 k-points, 9 steps) on 16 vCPUs (AMD EPYC).", "r²SCAN single point with band energies, 3 runs (48 atoms, 12 k-points): from 16 s (bands at 33 k-points) to 24 s (bands at 30 k-points) on 16 vCPUs (AMD EPYC), summing to 62 s.", "Together these used 39 vCPU-minutes."]}}